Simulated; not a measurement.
{"formula": "K3Al2Bi3", "space_group": "Cmcm", "property": "orbital make-up of the electronic states", "method": {"name": "r²SCAN+rVV10, with Löwdin's projections of the states", "program": "our DFT code", "known_error": "In our tests on 61 crystals, our DFT code and VASP agreed within 0.05 eV on a centre and 1 point on a share nine times in ten, but another choice of orbitals often changes a share by 10 to 60% of itself, and typically moves a centre by 0.1 eV, or by 0.3 for an early metal's d and 0.7 for a metal's p."}, "notes": ["Our DFT code projects the states on free atoms' orbitals, made orthogonal by Löwdin's method, and our own script averages over energy, so counts and shares are approximate.", "A shell's centre is the mean energy of the middle 80% of its filled states, over all its element's atoms, and its marks are the means around their 10% and 90% points. Its count includes its share of the bonds, so a formally empty shell has one too.", "Energies are from the valence-band top, and states are counted down to −17 eV. A shell may have gaps between its marks, so its centre is a mean and needn't be a level. Weight in a distant band can pull a mark far out, and the centre too.", "The shares of the highest filled and the lowest empty state are means over any states that are degenerate with them. Those within 0.3 eV can differ, since a flatter band nearby can outweigh that state.", "These states are calculated without spin–orbit coupling, which would split Bi 6p, and could mix or swap the make-up of the band edges.", "The remaining notes are on the crystal's structure and ground state.", "The ground state's two gaps alone don't show whether spin–orbit coupling has inverted the bands.", "Without spin–orbit coupling, the gap in r²SCAN+rVV10 of a compound of Pb, Bi or Po can be far wider than the real one, as it is in PbTe and Bi₂Te₃.", "With spin–orbit coupling a gap in r²SCAN+rVV10 is usually too narrow, unless the bands are inverted, so it needn't be nearer the real one than the gap without."], "caution": "Some of these results are doubtful; see the notes after them.", "values": {"filled_shells": {"K 3p": {"electrons_per_atom": 6.0, "centre_eV": -14.96, "lower_mark_eV": -15.0, "upper_mark_eV": -14.9}, "Al 3p": {"electrons_per_atom": 1.9, "centre_eV": null, "lower_mark_eV": null, "upper_mark_eV": -1.3}, "Bi 6s": {"electrons_per_atom": 1.7, "centre_eV": -10.5, "lower_mark_eV": -11.5, "upper_mark_eV": -6.7}, "Bi 6p": {"electrons_per_atom": 4.0, "centre_eV": -1.87, "lower_mark_eV": -4.8, "upper_mark_eV": -0.5}}, "shares_within_0.3_eV_of_the_valence_band_top_percent": {"Bi 6p": 91, "Al 3p": 2, "the rest": 6}, "shares_within_0.3_eV_of_the_conduction_band_bottom_percent": {"Bi 6p": 37, "Al 3p": 16, "the rest": 47}, "shares_of_the_highest_filled_state_percent": {"Bi 6p": 97, "the rest": 3}, "shares_of_the_lowest_empty_state_percent": {"Bi 6p": 35, "Al 3p": 16, "the rest": 49}}, "structure": {"cell": {"a": 21.192, "b": 7.866, "c": 6.866}, "sites": [["K", "4c", 0, 0.1468, 0.25], ["K", "8g", 0.1774, 0.8221, 0.25], ["Al", "8e", 0.4177, 0, 0], ["Bi", "4c", 0, 0.6974, 0.25], ["Bi", "8g", 0.1532, 0.3071, 0.25]], "relaxed_in": "r²SCAN+rVV10", "starting_structure": "a guess, made by putting other elements into another crystal's structure, and relaxing or resizing it with learned potentials"}, "ground_state": {"method": "r²SCAN+rVV10", "program": "our DFT code", "energy_above_hull_meV_per_atom": 0, "magnetic_order": "none"}, "notes_on_the_results": {"notes": ["Part of Al 3p lies far down, among the s bands, which pull its lower mark down to −10.8 eV, and can pull its centre too, which comes out at −3.96 eV, so neither is given as a value.", "The highest energy at which K 3p holds most of the states is −14.84 eV, and the next band begins 3.05 eV above that.", "The rest of the states lies in shells that aren't named, such as most elements' outer s, or in no orbital, as between the atoms. At the conduction-band bottom it is so large that the named shells are a poor description. Most metals' empty p shells aren't projected on, so their neighbours' counts and shares take in part of that weight.", "The remaining notes are on the crystal's structure and ground state.", "The crystal's relaxation began in space group P2_1/m with 16 atoms in the primitive cell, and ended within 0.03 Å of the higher symmetry of space group Cmcm.", "Learned potentials relaxed some other structures of this formula and put them higher, and DFT didn't calculate them, so one may still be lower."]}, "run_times": {"this_property": ["Our DFT code, r²SCAN+rVV10 single point with density of states (16 atoms, 60 k-points, 384-point k-mesh for the density of states): 57 s on 16 vCPUs (AMD EPYC)."]}}